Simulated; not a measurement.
{"material": "amorphous SiO₂/largely crystalline HfO₂ with an oxide layer of 50% La and 50% Y", "family": "dipole layers between amorphous silica and largely crystalline hafnia", "design": {"dopant": "Y", "codopant": "La", "share": 50}, "added_cations_1e14_per_cm2": {"La": 3.63, "Y": 3.63}, "method": "Learned potentials made this structure. NEP89 quenched the two films, and PET-MAD relaxed them, and then, with every mass set to 25 u, melted the middle of the stack at 5000 K, held it at 3200 K for 4.5 ps, cooled it to 1400 K in 9 ps and then to 100 K, and relaxed it. r²SCAN at 500 eV (PAW, Γ point, dipole correction) then relaxed it for up to 12 steps, towards 0.12 eV/Å. Atoms tagged 0 stayed where the potentials put them, and those tagged 2 moved as one body. The undoped stacks' and crystalline oxides' values were calculated beforehand in the DFT code, with the same PAW files. A threshold shift is the vacuum step of a blank, which is the same stack with a layer of HfO₂, less this stack's.", "check_against_measurements": "This method missed its check: for six elements, differences between mean shifts were 0.32 V off, where 0.25 was allowed and predicting no change gives 0.44. That supports a large change's direction, and not its size. The other quantities are unchecked. Measured with Y alone, in other stacks: −0.14 V for 0.1 nm of its oxide, and −0.22 V for 0.7 nm (Zheng et al., IEEE Transactions on Electron Devices, 2022).", "limits": "There is no silicon channel, gate metal or fixed charge, and the layer was put at the interface by hand. The potentials have no explicit long-range electrostatics. PET-MAD's energies favour large dipoles more than r²SCAN's do, so it probably exaggerates differences between layers. The slab's free faces can set its gap. The melt's height is fixed by an assumed volume for each oxide, which the added thickness mostly repeats.", "note": "This is one small glass. Its step scatters from glass to glass by 0.6 to 1.2 V, depending on the layer, so only the mean of many is a prediction. A state's shares are as the DFT code divides it among the atoms, and another division would give other shares.", "zero_of_the_shifts": "The blank only adds HfO₂ to HfO₂, which should shift nothing, yet its vacuum step lies 0.26 ± 0.05 V from that of the stack with no layer, for an unknown cause. So the zero of these shifts is unsure by about that much, and those from the blank were mostly more negative than the measured ones.", "threshold_shift_of_all_cells_V": {"mean": -0.47, "standard_error": 0.073, "cells": 127, "mean_from_the_stack_with_no_layer": -0.209}, "r2SCAN": {"vacuum_step_hafnia_less_silica_eV": -1.018, "slab_gap_eV": 4.167, "highest_filled_state_shares": {"O": 0.94, "Si": 0.0, "Hf": 0.04, "La": 0.01, "Y": 0.01}, "lowest_empty_state_shares": {"O": 0.39, "Si": 0.0, "Hf": 0.6, "La": 0.0, "Y": 0.0}, "threshold_shift_V": -0.843, "largest_force_left_eV_per_angstrom": 0.117, "dopants": {"La": {"effective_coordination_number": 5.04, "oxygen_bond_angstrom": 2.425, "share_of_its_oxygens_on_Si": 0.5, "share_of_its_oxygens_on_Hf": 0.5}, "Y": {"effective_coordination_number": 5.49, "oxygen_bond_angstrom": 2.292, "share_of_its_oxygens_on_Si": 0.24, "share_of_its_oxygens_on_Hf": 0.67}}, "Si_O_Si_bridges": 43, "oxygens_on_one_Si": 10, "O_O_bonds": 0}, "structure_from_the_learned_potentials": {"cell_angstrom": [10.5, 10.5, 29.0], "elements": "O O O O Si O Si O O O O O Si O O Si Si Si O Si Si O O O Si O Si O O Si O O O Si O O O O O Si Si O O Si O O O O O Si Si O O O O O O Si Si O Si O O O Si Si O O Si O O Si O Hf Hf O O O O O O O O O O O O Hf O O Hf Hf O O O Hf Hf O O Hf O Hf Hf O Hf Hf Hf Hf O O Hf O Hf O O O O O O O O O O Hf O O O O Hf Hf Hf Hf O O O O Hf O Hf O O Hf O O O O O La O O Y La La O Y Y O O O O Y La O O", "tags": "01001111001000010100011011110001001000001110110010001011111100011010110121211222221112211222122211121112112111222212111121112122211212222221211111111111111111111111", "positions_angstrom": [[7.958, 3.794, 7.483], [6.348, 9.056, 9.95], [5.118, 6.359, 5.183], [9.864, 5.05, 5.932], [2.953, 9.599, 9.463], [0.857, 2.75, 9.614], [3.464, 4.351, 10.865], [3.947, 5.897, 10.702], [9.252, 0.925, 7.634], [0.346, 1.408, 5.501], [4.627, 3.296, 11.332], [6.62, 9.999, 7.497], [1.799, 3.466, 8.445], [5.679, 4.941, 7.272], [5.818, 0.955, 5.324], [0.526, 7.723, 11.936], [1.825, 1.175, 6.179], [8.257, 6.66, 11.912], [1.164, 7.209, 6.39], [4.845, 2.131, 5.875], [5.746, 4.946, 5.639], [6.476, 3.459, 9.551], [5.718, 1.054, 10.675], [1.703, 10.051, 6.184], [0.883, 1.233, 10.234], [2.714, 10.429, 14.391], [7.181, 4.134, 13.166], [7.052, 2.792, 12.118], [5.318, 7.782, 7.513], [0.31, 5.913, 6.964], [3.46, 8.271, 5.838], [4.074, 7.323, 12.925], [8.858, 8.914, 8.663], [5.643, 9.071, 8.446], [2.388, 0.488, 10.184], [2.117, 8.838, 8.263], [7.311, 4.863, 5.174], [4.976, 3.59, 5.123], [1.847, 2.175, 7.467], [2.095, 8.552, 6.665], [9.464, 7.536, 9.296], [9.717, 7.05, 12.61], [8.11, 0.569, 9.982], [9.296, 1.217, 6.005], [8.032, 5.088, 12.183], [3.086, 3.896, 9.328], [4.357, 10.012, 8.764], [9.771, 6.56, 7.989], [8.402, 6.811, 10.278], [6.4, 3.652, 7.956], [5.002, 7.804, 5.913], [8.697, 2.614, 5.429], [0.163, 7.98, 10.347], [8.28, 0.032, 5.455], [0.113, 0.073, 9.469], [1.01, 8.946, 12.915], [3.278, 8.518, 10.631], [9.133, 10.475, 8.894], [6.87, 10.386, 10.805], [1.786, 6.729, 11.875], [6.719, 10.214, 5.86], [3.318, 1.574, 5.601], [5.481, 2.404, 7.385], [0.305, 1.386, 11.726], [1.492, 9.357, 14.47], [8.514, 4.124, 5.986], [2.528, 4.17, 12.168], [6.064, 8.851, 5.235], [6.001, 2.631, 10.854], [7.121, 7.489, 12.613], [1.253, 4.799, 7.696], [3.324, 7.161, 11.53], [6.315, 2.376, 22.054], [8.608, 9.418, 19.628], [7.78, 2.373, 23.446], [7.912, 3.522, 18.885], [4.595, 6.294, 17.982], [1.062, 5.876, 22.057], [1.062, 9.38, 22.053], [1.065, 2.379, 22.063], [9.038, 9.389, 21.856], [3.826, 7.63, 23.812], [5.639, 0.165, 15.369], [7.195, 9.66, 18.202], [2.24, 8.688, 18.556], [6.632, 4.121, 23.876], [3.789, 9.39, 21.857], [7.283, 0.185, 16.444], [10.335, 3.512, 16.714], [3.824, 4.128, 23.823], [5.202, 7.624, 22.347], [7.785, 5.873, 23.445], [10.271, 0.408, 20.21], [1.387, 7.628, 23.865], [9.04, 2.377, 21.864], [5.196, 0.626, 22.346], [6.26, 2.193, 19.186], [4.565, 9.075, 17.711], [4.694, 7.301, 15.603], [10.446, 0.629, 22.348], [5.108, 0.651, 20.18], [3.212, 7.551, 16.927], [3.973, 9.454, 19.607], [6.638, 7.624, 23.872], [1.109, 4.539, 17.949], [0.065, 1.447, 16.005], [7.785, 9.377, 23.442], [2.981, 2.412, 19.8], [2.601, 4.57, 19.47], [2.51, 0.424, 19.854], [2.534, 5.876, 23.442], [6.312, 9.375, 22.057], [2.533, 2.377, 23.451], [9.072, 4.128, 23.82], [10.163, 4.233, 20.171], [1.38, 0.626, 23.875], [7.726, 7.43, 19.377], [7.597, 8.707, 15.763], [10.156, 7.693, 20.314], [2.29, 5.647, 16.754], [9.072, 0.625, 23.821], [9.927, 9.076, 18.108], [5.235, 3.965, 20.168], [4.234, 5.658, 19.767], [6.629, 0.626, 23.871], [1.158, 2.512, 18.952], [3.822, 0.629, 23.819], [1.384, 4.13, 23.877], [10.45, 7.629, 22.344], [9.46, 2.306, 19.574], [0.986, 10.381, 18.584], [10.448, 4.125, 22.351], [7.796, 1.041, 19.849], [9.039, 5.879, 21.86], [9.076, 7.63, 23.813], [3.792, 5.874, 21.86], [2.533, 9.38, 23.441], [3.789, 2.381, 21.865], [5.197, 4.122, 22.351], [7.913, 6.005, 16.708], [6.313, 5.872, 22.06], [9.198, 6.115, 19.748], [4.762, 7.645, 20.248], [3.414, 2.868, 14.898], [6.583, 2.003, 17.216], [8.142, 3.49, 14.29], [1.83, 8.05, 15.424], [2.328, 1.964, 13.032], [10.344, 6.04, 18.088], [0.367, 2.16, 14.186], [6.426, 7.588, 17.458], [5.806, 8.694, 13.892], [9.698, 7.68, 16.254], [5.818, 4.697, 13.762], [8.112, 3.87, 16.563], [8.945, 1.564, 13.137], [4.173, 2.243, 18.277], [7.327, 10.307, 12.345], [9.632, 1.165, 17.826], [1.774, 0.745, 16.934], [3.901, 1.242, 16.207], [3.751, 5.24, 14.371], [8.634, 1.102, 15.293], [0.132, 9.915, 15.185]]}, "structure_after_r2SCAN": {"cell_angstrom": [10.5, 10.5, 29.0], "elements": "O O O O Si O Si O O O O O Si O O Si Si Si O Si Si O O O Si O Si O O Si O O O Si O O O O O Si Si O O Si O O O O O Si Si O O O O O O Si Si O Si O O O Si Si O O Si O O Si O Hf Hf O O O O O O O O O O O O Hf O O Hf Hf O O O Hf Hf O O Hf O Hf Hf O Hf Hf Hf Hf O O Hf O Hf O O O O O O O O O O Hf O O O O Hf Hf Hf Hf O O O O Hf O Hf O O Hf O O O O O La O O Y La La O Y Y O O O O Y La O O", "tags": "01001111001000010100011011110001001000001110110010001011111100011010110121211222221112211222122211121112112111222212111121112122211212222221211111111111111111111111", "positions_angstrom": [[7.958, 3.794, 7.483], [6.376, 9.016, 9.918], [5.118, 6.359, 5.183], [9.864, 5.05, 5.932], [2.967, 9.567, 9.463], [0.874, 2.739, 9.611], [3.497, 4.273, 10.806], [3.985, 5.81, 10.598], [9.252, 0.925, 7.634], [0.346, 1.408, 5.501], [4.639, 3.208, 11.29], [6.62, 9.999, 7.497], [1.799, 3.466, 8.445], [5.679, 4.941, 7.272], [5.818, 0.955, 5.324], [0.524, 7.612, 11.812], [1.825, 1.175, 6.179], [8.258, 6.558, 11.832], [1.164, 7.209, 6.39], [4.845, 2.131, 5.875], [5.746, 4.946, 5.639], [6.49, 3.467, 9.541], [5.77, 1.006, 10.557], [1.703, 10.051, 6.184], [0.908, 1.191, 10.154], [2.762, 10.221, 14.222], [7.257, 4.01, 13.094], [7.082, 2.699, 12.034], [5.318, 7.782, 7.513], [0.31, 5.913, 6.964], [3.46, 8.271, 5.838], [3.968, 7.15, 12.841], [8.858, 8.914, 8.663], [5.643, 9.071, 8.446], [2.421, 0.463, 10.191], [2.117, 8.838, 8.263], [7.311, 4.863, 5.174], [4.976, 3.59, 5.123], [1.847, 2.175, 7.467], [2.095, 8.552, 6.665], [9.434, 7.522, 9.266], [9.714, 6.98, 12.531], [8.212, 0.52, 10.03], [9.296, 1.217, 6.005], [8.094, 4.985, 12.121], [3.13, 3.824, 9.27], [4.357, 10.012, 8.764], [9.771, 6.56, 7.989], [8.392, 6.738, 10.21], [6.4, 3.652, 7.956], [5.002, 7.804, 5.913], [8.697, 2.614, 5.429], [0.128, 7.988, 10.277], [8.28, 0.032, 5.455], [0.213, 0.042, 9.31], [1.096, 8.814, 12.735], [3.308, 8.453, 10.593], [9.183, 10.456, 8.879], [6.905, 10.338, 10.764], [1.734, 6.573, 11.625], [6.719, 10.214, 5.86], [3.318, 1.574, 5.601], [5.481, 2.404, 7.385], [0.272, 1.258, 11.611], [1.53, 9.158, 14.303], [8.514, 4.124, 5.986], [2.538, 4.081, 12.085], [6.064, 8.851, 5.235], [6.019, 2.573, 10.796], [7.087, 7.368, 12.476], [1.253, 4.799, 7.696], [3.286, 7.038, 11.416], [6.291, 2.062, 21.752], [8.556, 9.128, 19.356], [7.756, 2.059, 23.145], [7.875, 3.273, 18.7], [4.56, 5.981, 17.705], [1.038, 5.562, 21.755], [1.038, 9.066, 21.752], [1.041, 2.065, 21.762], [9.014, 9.075, 21.554], [3.802, 7.316, 23.511], [5.656, -0.048, 15.186], [7.118, 9.403, 17.977], [2.2, 8.358, 18.336], [6.608, 3.807, 23.574], [3.765, 9.076, 21.556], [7.31, -0.054, 16.238], [10.28, 3.229, 16.543], [3.8, 3.814, 23.522], [5.178, 7.31, 22.045], [7.761, 5.559, 23.144], [10.234, 0.097, 19.925], [1.363, 7.314, 23.564], [9.016, 2.063, 21.563], [5.172, 0.312, 22.044], [6.236, 1.911, 18.951], [4.497, 8.816, 17.453], [4.667, 7.075, 15.416], [10.422, 0.315, 22.047], [5.076, 0.342, 19.897], [3.16, 7.282, 16.725], [3.936, 9.16, 19.352], [6.614, 7.31, 23.57], [1.038, 4.261, 17.759], [0.043, 1.188, 15.81], [7.761, 9.064, 23.141], [2.931, 2.093, 19.529], [2.585, 4.246, 19.21], [2.47, 0.113, 19.601], [2.51, 5.562, 23.141], [6.288, 9.061, 21.755], [2.509, 2.063, 23.149], [9.048, 3.814, 23.518], [10.185, 3.962, 19.844], [1.356, 0.312, 23.573], [7.672, 7.166, 19.137], [7.555, 8.47, 15.552], [10.129, 7.371, 20.016], [2.232, 5.371, 16.529], [9.048, 0.311, 23.519], [9.861, 8.787, 17.822], [5.229, 3.672, 19.88], [4.208, 5.343, 19.481], [6.605, 0.312, 23.57], [1.112, 2.187, 18.688], [3.798, 0.315, 23.518], [1.36, 3.816, 23.576], [10.426, 7.315, 22.042], [9.429, 2.016, 19.299], [0.956, 10.048, 18.333], [10.424, 3.811, 22.05], [7.768, 0.76, 19.597], [9.015, 5.565, 21.558], [9.052, 7.316, 23.511], [3.768, 5.56, 21.558], [2.509, 9.067, 23.139], [3.765, 2.067, 21.563], [5.173, 3.808, 22.049], [7.859, 5.761, 16.516], [6.289, 5.558, 21.759], [9.128, 5.825, 19.451], [4.741, 7.338, 19.947], [3.442, 2.645, 14.721], [6.605, 1.771, 16.989], [8.25, 3.33, 14.158], [1.85, 7.818, 15.201], [2.33, 1.808, 12.891], [10.281, 5.769, 17.802], [0.397, 1.976, 14.046], [6.368, 7.34, 17.227], [5.719, 8.525, 13.753], [9.624, 7.386, 15.95], [5.91, 4.536, 13.741], [8.066, 3.628, 16.388], [8.946, 1.407, 12.959], [4.149, 1.945, 18.024], [7.302, 10.226, 12.304], [9.546, 0.861, 17.573], [1.754, 0.451, 16.72], [3.894, 0.966, 15.999], [3.771, 5.009, 14.275], [8.639, 0.854, 15.05], [0.149, 9.687, 14.982]]}, "run_times": ["melt and quench of 2 cells with the learned potential PET-MAD, 64 runs (164 atoms): 2,555 to 6,030 s each on 4 vCPUs (AMD EPYC, Intel Xeon).", "r²SCAN relaxation, 128 runs (164 atoms): 91 to 1,056 s each on 16 vCPUs (AMD EPYC, Intel Xeon).", "HSE06 single point, 4 runs (164 atoms): 394 to 1,043 s each on 16 vCPUs (AMD EPYC, Intel Xeon)."]}